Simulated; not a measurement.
{"formula": "VRh6Zn", "space_group": "P4/mmm", "property": "optical response and colour of a metal", "method": {"name": "r²SCAN", "program": "dft", "known_error": "In our tests on 21 metals, its reflectance near 633 nm missed the measured one by 4 percentage points in the median, but by 19 to 28 in copper, TiN and AuAl₂, and in an earlier test by 38 in VN."}, "notes": ["The spectrum is that of independent particles, without local fields or spin–orbit coupling. The free electrons' damping isn't calculated, but taken as 0.1 eV. The transitions between bands are smeared by 0.1 eV, and their lifetimes, which would smooth peaks and dips, are left out.", "A reflectance is a flat surface's at normal incidence, and the colour is that of its mirror reflection in daylight. They and ε are means over polarisations. The film is free-standing and has that mean ε, and the sunlight is AM1.5G. The sphere is far smaller than the wavelength, and a value for a range is a mean over photon energy.", "The lowest plasmon is taken as the first energy at which ε₁ rises through zero with an ε₂ under 2, or under 5 if that zero is sharp. The strongest peak of energy loss can lie far higher. Over 8 eV ε₁ often grazes zero, so the plasmon can be many eV wide, and another zero could have counted. Its energy hasn't been tested against measurement."], "values": {"unscreened_plasma_energy_of_free_electrons_eV": 4.97, "least_unscreened_plasma_energy_over_polarisations_eV": 4.5, "polarisation_of_plasmon_and_onset": "across c", "lowest_plasmon_eV": 21.48, "interband_onset_eV": null, "reflectance_percent": {"450 nm": 75, "550 nm": 76, "633 nm": 75, "650 nm": 74}, "permittivity_at_633_nm": {"ε1": -22, "ε2": 52}, "interband_ε2": {"0.5 eV": 131, "0.75 eV": 80, "1 eV": 79, "1.25 eV": 66, "1.5 eV": 62, "2 eV": 50, "3 eV": 18, "5 eV": 5.3}, "plasmonic_quality_−ε1/ε2_at_633_nm": 0.43, "colour_CIELAB": {"L*": 90, "a*": 0, "b*": 1, "C*": 1}, "sunlight_absorbed_by_an_opaque_piece_percent": 26, "daylight_through_a_10_nm_film_percent": 8, "width_of_hyperbolic_range_eV": 0.0, "absorption_of_a_small_sphere_in_water_um2_per_um3": {"400 to 700 nm": 7.0, "700 to 1350 nm": 2.2}, "mean_interband_ε2_from_800_to_2500_nm": 78}, "structure": {"cell": {"a": 3.781, "c": 7.584}, "sites": [["V", "1a", 0, 0, 0], ["Rh", "1c", 0.5, 0.5, 0], ["Rh", "1d", 0.5, 0.5, 0.5], ["Rh", "4i", 0, 0.5, 0.2428], ["Zn", "1b", 0, 0, 0.5]], "relaxed_in": "r²SCAN", "starting_structure": "a calculated one from the Alexandria database"}, "ground_state": {"method": "r²SCAN", "program": "dft", "energy_above_hull_meV_per_atom": 28, "magnetic_order": "none"}, "notes_on_the_results": {"notes": ["The free electrons' plasma energy is 4.97 eV (5.2 across c and 4.5 along c). The plasmon is given for light polarised across c, where the crystal conducts best. That polarisation's ε₁ first rises through zero at 9.74 eV, but with an ε₂ of 2.3 that is too damped to count as a plasmon. With such a loss a zero counts only if its width is under a fifth of its energy, and this one's width is 5.31 eV. The lowest zero that is sharp, or has little loss, is the plasmon at 21.48 eV.", "For light polarised across c, the ε₂ of the transitions between bands is already over 1 at 0.3 eV, the lowest energy that is looked at, so no onset is given. A clear window, in which it stays under 1 just above the plasmon, is looked for only where the plasmon lies under 5 eV.", "The absorption of a small sphere of it in water has no strong, clear peak between 0.5 and 5 eV, but rises to 89 μm² per μm³ by 5 eV. The sphere's plasmon needs ε₁ near −3.5 and a small ε₂."]}, "run_times": {"this_property": ["r²SCAN single point with independent-particle optics (8 atoms, 512 k-points, 136 bands, k·p interpolation between the k-points): 1.7 min on 4 vCPUs (Intel Xeon)."]}}